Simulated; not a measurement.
{"series": "Ions by the loss of NMe2 from Hf(NH2)ₙ(NMe2), in the gas", "what_changes": "the number of NH2 ligands, n", "about": "These values are gathered from the members' own records, and the series may have further members that aren't given here. A pair of members is compared in the methods that have both. The methods disagree on it if two put it in opposite orders, each by more than any stated margin, and it's otherwise too close to tell if one is within that margin. Signs are counted likewise. A percentage is null where the mean size is within the margin. Agreement between methods doesn't show that they're right.", "quantities": [{"quantity": "the threshold at 0 K of dissociative attachment, with the electron on what is lost, in eV", "methods_and_checks": ["A threshold is the least energy that an electron has to bring for the parts at rest, with no barrier or resonance calculated, and a negative one means that the step gives out energy. Single points in PySCF, in a triple-zeta basis with diffuse functions (quadruple zeta for CCSD(T)), on ωB97X-D3(BJ) structures, with a shared spin–orbit shift and, unless the value is vertical, zero-point energy. A member may never have been made. Each ion has the lowest form that any start reached. Other isomers weren't searched for, and may lie lower. Thresholds of attachment aren't checked against measurements."], "members": [{"member": "e⁻ + Hf(NMe2) → Hf + NMe2⁻", "note": "One determinant may give only part of the spin–orbit lowering of the free Hf, so thresholds that produce it may be too high.", "ωB97M-V": 3.4, "PBE0-D3(BJ)": 3.48, "r²SCAN-D4": 3.44, "B2GP-PLYP-D3(BJ)": 3.57, "CCSD(T)": 3.51}, {"member": "e⁻ + Hf(NH2)(NMe2) → Hf(NH2) + NMe2⁻", "ωB97M-V": 3.41, "PBE0-D3(BJ)": 3.45, "r²SCAN-D4": 3.27, "B2GP-PLYP-D3(BJ)": 3.61, "CCSD(T)": 3.53}, {"member": "e⁻ + Hf(NH2)2(NMe2) → Hf(NH2)2 + NMe2⁻", "ωB97M-V": 3.23, "PBE0-D3(BJ)": 3.46, "r²SCAN-D4": 3.71, "B2GP-PLYP-D3(BJ)": 3.4, "CCSD(T)": 3.22}, {"member": "e⁻ + Hf(NH2)3(NMe2) → Hf(NH2)3 + NMe2⁻", "ωB97M-V": 3.6, "PBE0-D3(BJ)": 3.47, "r²SCAN-D4": 3.38, "B2GP-PLYP-D3(BJ)": 3.68, "CCSD(T)": 3.58}], "agreement": {"margin": 0.05, "all methods": {"on_each_member's_sign": {"agree": 4, "disagree": 0}, "on_each_pair's_order": {"agree": 0, "disagree": 4, "too_close_to_tell": 2}}, "PBE0-D3(BJ) against ωB97M-V": {"on_each_member's_sign": {"agree": 4, "disagree": 0}, "on_each_pair's_order": {"agree": 0, "disagree": 0, "too_close_to_tell": 6}, "mean_difference": 0.055, "mean_absolute_difference_as_percent_of_the_mean_size": 3.5, "mean_absolute_difference_in_changes_between_members_as_percent_of_their_mean_size": 100.0}, "r²SCAN-D4 against ωB97M-V": {"on_each_member's_sign": {"agree": 4, "disagree": 0}, "on_each_pair's_order": {"agree": 1, "disagree": 4, "too_close_to_tell": 1}, "mean_difference": 0.04, "mean_absolute_difference_as_percent_of_the_mean_size": 6.5, "mean_absolute_difference_in_changes_between_members_as_percent_of_their_mean_size": 203.6}, "B2GP-PLYP-D3(BJ) against ωB97M-V": {"on_each_member's_sign": {"agree": 4, "disagree": 0}, "on_each_pair's_order": {"agree": 5, "disagree": 0, "too_close_to_tell": 1}, "mean_difference": 0.155, "mean_absolute_difference_as_percent_of_the_mean_size": 4.5, "mean_absolute_difference_in_changes_between_members_as_percent_of_their_mean_size": 32.1}, "CCSD(T) against ωB97M-V": {"on_each_member's_sign": {"agree": 4, "disagree": 0}, "on_each_pair's_order": {"agree": 4, "disagree": 0, "too_close_to_tell": 2}, "mean_difference": 0.05, "mean_absolute_difference_as_percent_of_the_mean_size": 1.9, "mean_absolute_difference_in_changes_between_members_as_percent_of_their_mean_size": 48.2}}}, {"quantity": "the threshold at 0 K of dissociative ionisation, in eV", "methods_and_checks": ["A threshold is the least energy that an electron has to bring for the parts at rest, with no barrier or resonance calculated, and a negative one means that the step gives out energy. Single points in PySCF, in a triple-zeta basis with diffuse functions (quadruple zeta for CCSD(T)), on ωB97X-D3(BJ) structures, with a shared spin–orbit shift and, unless the value is vertical, zero-point energy. A member may never have been made. Each ion has the lowest form that any start reached. Other isomers weren't searched for, and may lie lower. The check that follows covers only the members that are marked as within it. On 16 measured thresholds of dissociative ionisation (of halomethanes, three hydrides and three carbonyls), ωB97M-V is off by a mean of 0.25 eV (2.1%), which passes the limit of 3% that was set beforehand, as do its trends."], "members": [{"member": "e⁻ + Hf(NMe2) → Hf⁺ + NMe2 + 2 e⁻", "note": "In ωB97M-V, Hf⁺ is a mixture of spins (⟨S²⟩ is 0.91, against 0.75 for a pure doublet), and no energy is corrected for that. One determinant may give only part of the spin–orbit lowering of the free Hf⁺, so thresholds that produce it may be too high.", "ωB97M-V": 10.33, "PBE0-D3(BJ)": 10.45, "r²SCAN-D4": 10.39, "B2GP-PLYP-D3(BJ)": 10.53, "CCSD(T)": 10.45}, {"member": "e⁻ + Hf(NH2)(NMe2) → Hf(NH2)⁺ + NMe2 + 2 e⁻", "note": "In ωB97M-V, Hf(NH2)⁺ is a mixture of spins (⟨S²⟩ is 0.18, against 0.00 for a pure singlet), and no energy is corrected for that.", "ωB97M-V": 10.13, "PBE0-D3(BJ)": 10.1, "r²SCAN-D4": 9.88, "B2GP-PLYP-D3(BJ)": 10.34, "CCSD(T)": 10.36}, {"member": "e⁻ + Hf(NH2)2(NMe2) → Hf(NH2)2⁺ + NMe2 + 2 e⁻", "ωB97M-V": 10.06, "PBE0-D3(BJ)": 9.95, "r²SCAN-D4": 9.99, "B2GP-PLYP-D3(BJ)": 10.12, "CCSD(T)": 10.21}, {"member": "e⁻ + Hf(NH2)3(NMe2) → Hf(NH2)3⁺ + NMe2 + 2 e⁻", "ωB97M-V": 9.83, "PBE0-D3(BJ)": 9.66, "r²SCAN-D4": 9.62, "B2GP-PLYP-D3(BJ)": 9.92, "CCSD(T)": 9.94}], "agreement": {"margin": 0.05, "all methods": {"on_each_member's_sign": {"agree": 4, "disagree": 0}, "on_each_pair's_order": {"agree": 5, "disagree": 1}}, "PBE0-D3(BJ) against ωB97M-V": {"on_each_member's_sign": {"agree": 4, "disagree": 0}, "on_each_pair's_order": {"agree": 6, "disagree": 0}, "mean_difference": -0.0475, "mean_absolute_difference_as_percent_of_the_mean_size": 1.1, "mean_absolute_difference_in_changes_between_members_as_percent_of_their_mean_size": 60.5}, "r²SCAN-D4 against ωB97M-V": {"on_each_member's_sign": {"agree": 4, "disagree": 0}, "on_each_pair's_order": {"agree": 5, "disagree": 1}, "mean_difference": -0.118, "mean_absolute_difference_as_percent_of_the_mean_size": 1.5, "mean_absolute_difference_in_changes_between_members_as_percent_of_their_mean_size": 68.2}, "B2GP-PLYP-D3(BJ) against ωB97M-V": {"on_each_member's_sign": {"agree": 4, "disagree": 0}, "on_each_pair's_order": {"agree": 6, "disagree": 0}, "mean_difference": 0.14, "mean_absolute_difference_as_percent_of_the_mean_size": 1.4, "mean_absolute_difference_in_changes_between_members_as_percent_of_their_mean_size": 35.7}, "CCSD(T) against ωB97M-V": {"on_each_member's_sign": {"agree": 4, "disagree": 0}, "on_each_pair's_order": {"agree": 6, "disagree": 0}, "mean_difference": 0.152, "mean_absolute_difference_as_percent_of_the_mean_size": 1.5, "mean_absolute_difference_in_changes_between_members_as_percent_of_their_mean_size": 24.8}}}, {"quantity": "the threshold at 0 K of dissociative attachment, with the electron on what remains, in eV", "methods_and_checks": ["A threshold is the least energy that an electron has to bring for the parts at rest, with no barrier or resonance calculated, and a negative one means that the step gives out energy. Single points in PySCF, in a triple-zeta basis with diffuse functions (quadruple zeta for CCSD(T)), on ωB97X-D3(BJ) structures, with a shared spin–orbit shift and, unless the value is vertical, zero-point energy. A member may never have been made. Each ion has the lowest form that any start reached. Other isomers weren't searched for, and may lie lower. Thresholds of attachment aren't checked against measurements."], "members": [{"member": "e⁻ + Hf(NH2)2(NMe2) → Hf(NH2)2⁻ + NMe2", "ωB97M-V": 3.66, "PBE0-D3(BJ)": 3.64, "r²SCAN-D4": 3.68, "B2GP-PLYP-D3(BJ)": 3.78, "CCSD(T)": 3.62}, {"member": "e⁻ + Hf(NH2)3(NMe2) → Hf(NH2)3⁻ + NMe2", "ωB97M-V": 3.87, "PBE0-D3(BJ)": 3.72, "r²SCAN-D4": 3.7, "B2GP-PLYP-D3(BJ)": 3.82, "CCSD(T)": 3.66}], "agreement": {"margin": 0.05, "all methods": {"on_each_member's_sign": {"agree": 2, "disagree": 0}, "on_each_pair's_order": {"agree": 0, "disagree": 0, "too_close_to_tell": 1}}, "PBE0-D3(BJ) against ωB97M-V": {"on_each_member's_sign": {"agree": 2, "disagree": 0}, "on_each_pair's_order": {"agree": 1, "disagree": 0}, "mean_difference": -0.085, "mean_absolute_difference_as_percent_of_the_mean_size": 2.3, "mean_absolute_difference_in_changes_between_members_as_percent_of_their_mean_size": 61.9}, "r²SCAN-D4 against ωB97M-V": {"on_each_member's_sign": {"agree": 2, "disagree": 0}, "on_each_pair's_order": {"agree": 0, "disagree": 0, "too_close_to_tell": 1}, "mean_difference": -0.075, "mean_absolute_difference_as_percent_of_the_mean_size": 2.5, "mean_absolute_difference_in_changes_between_members_as_percent_of_their_mean_size": 90.5}, "B2GP-PLYP-D3(BJ) against ωB97M-V": {"on_each_member's_sign": {"agree": 2, "disagree": 0}, "on_each_pair's_order": {"agree": 0, "disagree": 0, "too_close_to_tell": 1}, "mean_difference": 0.035, "mean_absolute_difference_as_percent_of_the_mean_size": 2.3, "mean_absolute_difference_in_changes_between_members_as_percent_of_their_mean_size": 81.0}, "CCSD(T) against ωB97M-V": {"on_each_member's_sign": {"agree": 2, "disagree": 0}, "on_each_pair's_order": {"agree": 0, "disagree": 0, "too_close_to_tell": 1}, "mean_difference": -0.125, "mean_absolute_difference_as_percent_of_the_mean_size": 3.3, "mean_absolute_difference_in_changes_between_members_as_percent_of_their_mean_size": 81.0}}}]}